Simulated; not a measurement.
{"formula": "Ac(CN2)I", "space_group": "P2_1/m", "property": "refractive index and optical absorption", "method": {"name": "r²SCAN by independent particles, moved to HSE06's gap, without excitons, local fields, phonons or spin–orbit coupling", "program": "dft", "known_error": "In our tests on 54 crystals with direct gaps over 1.2 eV, it missed the refractive index measured below the gap by 3% on average, while Abbe numbers were about a quarter too high, and absorption near the edge was often only half the measured."}, "notes": ["Local fields, which are strong in a molecule or a molecular ion, would lower the index most along its bonds, and can halve the birefringence. If p, d or f levels of I form a band edge, spin–orbit coupling mixes them, which can brighten a weak or forbidden transition, though not one that parity forbids, and can shrink the spread between polarisations.", "The onsets share the error of HSE06's gap. In our tests on 150 semiconductors to which it gave 1 to 4 eV, HSE06 missed the measured gap by 0.3 eV on average, and was up to about 1 eV too narrow in ionic ones.", "The remaining notes are on the crystal's structure and ground state.", "The gap in r²SCAN is typically 20 to 30% too narrow, by our tests.", "With spin–orbit coupling a gap in r²SCAN is usually too narrow, so it needn't be nearer the real one than the gap without."], "caution": "Some of these results are doubtful; see the notes after them.", "structure": {"cell": {"a": 5.594, "b": 4.311, "c": 8.482, "beta": 98.64}, "sites": [["Ac", "2e", 0.1809, 0.25, 0.2088], ["C", "2e", 0.347, 0.25, 0.87], ["N", "2e", 0.1307, 0.25, 0.889], ["N", "2e", 0.5606, 0.25, 0.8561], ["I", "2e", 0.7372, 0.25, 0.4429]], "relaxed_in": "r²SCAN", "starting_structure": "a calculated one from the Alexandria database"}, "values": {"refractive_index_at_long_wavelengths": 2.19, "electronic_permittivity": 4.8, "refractive_index_at_589_nm": 2.26, "refractive_index_at_589_nm_by_polarisation": {"along b": 2.06, "nearly perpendicular to the ab plane": 2.16, "at 9° from a": 2.55}, "birefringence_at_long_wavelengths": 0.435, "birefringence_at_589_nm": 0.488, "abbe_number": 23, "onset_of_direct_absorption_at_1_per_μm_eV": 4.5, "onset_above_band_gap_eV": 0.73, "onset_of_direct_absorption_at_10_per_μm_eV": 4.93, "direct_absorption_at_589_nm_per_μm": 0, "efficiency_of_an_ideal_solar_cell_0.5_μm_thick_by_direct_absorption_percent": 0.0}, "ground_state": {"method": "r²SCAN", "program": "dft", "energy_above_hull_meV_per_atom": 1, "magnetic_order": "none"}, "notes_on_the_results": {"notes": ["Every transition is moved up by 0.53 eV, which makes the least direct gap 3.77 eV, as in HSE06. That is also its band gap.", "The transition across r²SCAN's least direct gap, at Γ, is forbidden or nearly so: its Kane energy 2|p|²/m is under 0.01 eV. The first transition at that point whose mean Kane energy is 1 eV or more lies 1.08 eV higher.", "Direct absorption that is under 1 per μm, but can still matter in a thick piece, begins at the least direct gap of 3.77 eV.", "Some polarisation reaches 1 per μm at 4.29 eV, and at 4.60 eV all of them do, a spread of 0.31 eV. The first polarisation lies perpendicular to the ab plane and the last perpendicular to the bc plane, 84° apart.", "Up to 11 eV, the mean ε₂, smoothed by 0.1 eV, has a peak of 9.7 at 6.9 eV.", "Spin–orbit coupling, which is left out, narrows the least direct gap by 0.25 eV, and may move the onsets by as much."]}, "run_times": {"this_property": ["HSE06 single point with band energies (10 atoms, 32 k-points, bands at 3 k-points): 12 s on 16 vCPUs (Intel Xeon).", "r²SCAN single point with independent-particle optics, 2 runs (10 atoms, 80 k-points): 29 s (1 k-point for the optics, 43 empty bands) and 10 min (64 empty bands, k·p interpolation between the k-points) on 4 vCPUs (Intel Xeon).", "Together these used 46 vCPU-minutes."]}}